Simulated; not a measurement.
{"formula": "CuScSnTe2Se", "space_group": "Cmcm", "property": "band gap", "method": {"name": "HSE06, without phonons or spin–orbit coupling, but for the values that name the coupling", "program": "dft", "known_error": "In our tests on 80 compounds of Cu or Ag, HSE06 missed the measured gap by 0.35 eV on average, and was usually too narrow."}, "notes": ["The change that spin–orbit coupling makes to the gap is from HSE06 made self-consistent with it.", "Coordinates of k are in the reciprocal axes of the conventional cell."], "structure": {"cell": {"a": 4.125, "b": 14.147, "c": 10.214}, "sites": [["Cu", "4c", 0, 0.4777, 0.25], ["Sc", "4a", 0, 0, 0], ["Sn", "4c", 0, 0.7357, 0.25], ["Te", "8f", 0, 0.3573, 0.0584], ["Se", "4c", 0, 0.0728, 0.25]], "relaxed_in": "r²SCAN", "starting_structure": "a calculated one from the Open Quantum Materials Database"}, "values": {"band_gap_eV": 1.29, "gap_type": "indirect", "valence_top_at": "zone-boundary point k = (0, 1, 0)", "conduction_bottom_at": "zone-boundary point k = (0.5, 0.5, 0)", "least_direct_gap_eV": 1.48, "least_direct_gap_at": "zone-boundary point k = (0, 1, 0)", "band_gap_with_spin_orbit_eV": 1.1, "least_direct_gap_with_spin_orbit_eV": 1.34}, "ground_state": {"method": "r²SCAN", "program": "dft", "energy_above_hull_meV_per_atom": 103, "band_gap_eV": 0.91, "band_gap_with_spin_orbit_eV": 0.73, "magnetic_order": "none"}, "run_times": {"this_property": ["HSE06 single point with band energies, 2 runs (12 atoms): 15 s (12 k-points, bands at 1 k-point) and 46 s (81 k-points, bands at 10 k-points) on 16 vCPUs (AMD EPYC).", "HSE06 single point (12 atoms, 81 k-points): 32 s on 16 vCPUs (AMD EPYC).", "HSE06+SOC single point with band energies (12 atoms, 12 k-points, bands at 1 k-point): 55 s on 32 vCPUs (AMD EPYC).", "Together these used 54 vCPU-minutes."]}}